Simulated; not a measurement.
{"material": "amorphous HfO₂ on SiGe", "family": "amorphous oxides melted in DFT on cubic channels", "design": {"channel": "SiGe", "host": "Hf", "guest": null, "share": 0.1, "nitrogen": 0}, "what": "one periodic stack of amorphous HfO₂ and SiGe(001), with two interfaces", "formula": "Hf38Ge44O92Si44", "method": "A stack is periodic, with two abrupt interfaces on SiGe(001), and has no native oxide, interlayer, hydrogen or fixed charge. The insulator has just enough extra anions to take the electrons of the faces' cut bonds. The channel is an unstrained, ordered cell of eight atoms, and not a random alloy. The insulator was first melted and quenched between the faces by the learned potential PET-MAD. It was melted again by Langevin dynamics in r²SCAN (420 eV, Γ point, steps of 3 fs, every mass set to 25 u), for 3.6 ps at 4500 K, and cooled over 8.1 ps. The channel was held as the potential had left it, and its outer three planes were freed below 1100 K. Then r²SCAN relaxed it for up to about eight steps at one k-point, with the channel's inner planes held, and lined up the two sides by the potentials at their atoms. The insulator's edges are medians over 6 cells of the glass alone, which PET-MAD quenched and r²SCAN relaxed. They are from PBE0 with 1/ε∞ of exact exchange, in one snapshot of PET-MAD's zero-point and 300 K vibrations. The channel's edges are HSE06's at r²SCAN's lattice, with the valence edge raised as spin–orbit coupling raises r²SCAN's. The code is our DFT code, but for the channel's lattice and spin–orbit shift and the glass's ε∞, which are VASP's.", "check_against_measurements": {"summary": "This method failed its check, on eight pairs whose measured values were already known, all by internal photoemission in one group. The insulator's conduction edge over the channel's valence edge was 0.46 eV off about its mean miss (root mean square), where 0.35 was asked. The same stacks gave about 0.6 without the DFT melt, and one value for every pair would give 0.22. The edge lay 0.4 eV too low on silicon, on average, with ZrO₂'s 0.9 eV too low, and 0.4 eV too high on Ge and GaAs. Barriers for holes weren't scored. The channel's gap, which the barrier for electrons subtracts, is unchecked, as are the density, the permittivity and the bonds.", "properties": {}}, "caveats": ["The channel's faces keep much of the shape that the potential gave them. In trials, about three quarters of silicon's bonds to the insulator outlasted the DFT melt, and a third of Ge's and GaAs's. A silica-rich glass may melt only in part, as half or more of a silica layer's bonds outlasted it too.", "A stack has a gap if r²SCAN gives it over 0.3 eV at its one k-point. The others are averaged in, and the mean is unsound if they are the majority.", "By our own rule, a cell is partly crystallised if its cations' strongest Bragg peak is over half a perfect crystal's. Glassy ones have 0.15 to 0.4 of it, and some lie between.", "The hybrid's gaps of these glasses can miss those of real films by about 2 eV either way. Silica's is 9.9 eV against a measured 8.9 (Afanas'ev and Stesmans, 2000)."], "this_stack": {"electron_barrier_ev": 2.117, "hole_barrier_ev": 3.236, "r2scan_gap_at_one_k_point_ev": 1.115}, "mean_of_all_stacks": {"electron_barrier_ev": 1.958, "hole_barrier_ev": 3.394, "percent_with_a_gap": 100.0}, "partly_crystallised": false, "strongest_bragg_peak_of_the_cations": 0.255, "mean_atom_of_the_channel_faces": {"bonds_to_insulator_anions": 2.062, "bonds_to_insulator_cations": 0.0, "bonds_along_the_face": 0.0, "share_with_under_four_bonds": 0.062}, "largest_force_left_ev_angstrom": 0.132, "without_the_dft_melt": {"electron_barrier_ev": 1.678, "hole_barrier_ev": 3.673}, "share_of_face_bonds_that_outlasted_the_dft_melt": 0.56, "share_of_insulator_bonds_that_outlasted_it": 0.12, "oxygen_oxygen_bonds": 0, "structure_from_learned_potential": {"lattice_angstrom": [[11.106, 0.0, 0.0], [0.0, 11.106, 0.0], [0.0, 0.0, 29.793]], "sites_fractional": [["Si", 0.0221, 0.0116, 0.4596], ["Ge", 0.2265, 0.2224, 0.4612], ["Si", 0.0074, 0.4858, 0.4669], ["Ge", 0.2739, 0.7707, 0.4671], ["Si", 0.5087, 0.9877, 0.4711], ["Ge", 0.7372, 0.2319, 0.4645], ["Si", 0.5217, 0.4992, 0.4624], ["Ge", 0.7222, 0.7119, 0.4638], ["Si", 0.1185, 0.3681, 0.4166], ["Ge", 0.3873, 0.1153, 0.4223], ["Si", 0.1274, 0.8702, 0.4177], ["Ge", 0.381, 0.6186, 0.4212], ["Si", 0.6271, 0.371, 0.4157], ["Ge", 0.88, 0.1202, 0.4175], ["Si", 0.6193, 0.8675, 0.4203], ["Ge", 0.8834, 0.6142, 0.4212], ["Si", 0.9989, 0.2473, 0.3711], ["Ge", 0.2517, 0.0006, 0.3733], ["Si", 0.0015, 0.7456, 0.374], ["Ge", 0.2462, 0.5, 0.374], ["Si", 0.501, 0.2453, 0.3733], ["Ge", 0.7443, 0.9958, 0.3738], ["Si", 0.4993, 0.7467, 0.373], ["Ge", 0.7514, 0.5, 0.3722], ["Si", 0.1223, 0.125, 0.3262], ["Ge", 0.3778, 0.375, 0.3262], ["Si", 0.1223, 0.625, 0.3262], ["Ge", 0.3778, 0.875, 0.3262], ["Si", 0.6223, 0.125, 0.3262], ["Ge", 0.8778, 0.375, 0.3262], ["Si", 0.6223, 0.625, 0.3262], ["Ge", 0.8778, 0.875, 0.3262], ["Si", 0.0027, 0.0, 0.2796], ["Ge", 0.2472, 0.25, 0.2796], ["Si", 0.0027, 0.5, 0.2796], ["Ge", 0.2472, 0.75, 0.2796], ["Si", 0.5027, 0.0, 0.2796], ["Ge", 0.7472, 0.25, 0.2796], ["Si", 0.5027, 0.5, 0.2796], ["Ge", 0.7472, 0.75, 0.2796], ["Si", 0.1223, 0.375, 0.233], ["Ge", 0.3778, 0.125, 0.233], ["Si", 0.1223, 0.875, 0.233], ["Ge", 0.3778, 0.625, 0.233], ["Si", 0.6223, 0.375, 0.233], ["Ge", 0.8778, 0.125, 0.233], ["Si", 0.6223, 0.875, 0.233], ["Ge", 0.8778, 0.625, 0.233], ["Si", 0.0027, 0.25, 0.1864], ["Ge", 0.2472, 0.0, 0.1864], ["Si", 0.0027, 0.75, 0.1864], ["Ge", 0.2472, 0.5, 0.1864], ["Si", 0.5027, 0.25, 0.1864], ["Ge", 0.7472, 0.0, 0.1864], ["Si", 0.5027, 0.75, 0.1864], ["Ge", 0.7472, 0.5, 0.1864], ["Si", 0.1223, 0.125, 0.1398], ["Ge", 0.3778, 0.375, 0.1398], ["Si", 0.1223, 0.625, 0.1398], ["Ge", 0.3778, 0.875, 0.1398], ["Si", 0.6223, 0.125, 0.1398], ["Ge", 0.8778, 0.375, 0.1398], ["Si", 0.6223, 0.625, 0.1398], ["Ge", 0.8778, 0.875, 0.1398], ["Si", 0.0046, 0.0023, 0.093], ["Ge", 0.248, 0.2499, 0.0885], ["Si", 0.0075, 0.4996, 0.0926], ["Ge", 0.2489, 0.7457, 0.0903], ["Si", 0.5032, 0.0058, 0.0915], ["Ge", 0.7435, 0.252, 0.0917], ["Si", 0.4983, 0.5071, 0.0923], ["Ge", 0.7439, 0.7529, 0.0954], ["Si", 0.1163, 0.3771, 0.041], ["Ge", 0.395, 0.1376, 0.04], ["Si", 0.129, 0.8822, 0.0461], ["Ge", 0.3847, 0.6296, 0.0394], ["Si", 0.6203, 0.3877, 0.0464], ["Ge", 0.8787, 0.1275, 0.0476], ["Si", 0.6199, 0.8719, 0.0475], ["Ge", 0.8889, 0.6415, 0.0527], ["Si", 0.9793, 0.2563, 0.9971], ["Ge", 0.2888, 0.9758, 0.0002], ["Si", 0.9775, 0.785, 0.0039], ["Ge", 0.2667, 0.4847, 0.9917], ["Si", 0.4959, 0.2958, 0.9911], ["Ge", 0.7624, 0.9822, 0.0028], ["Si", 0.5104, 0.7628, 0.9927], ["Ge", 0.7428, 0.54, 0.0072], ["O", 0.1022, 0.8301, 0.6689], ["Hf", 0.1843, 0.159, 0.9152], ["Hf", 0.1275, 0.857, 0.6038], ["O", 0.763, 0.5884, 0.697], ["O", 0.787, 0.5287, 0.9463], ["O", 0.6417, 0.7854, 0.7271], ["O", 0.4739, 0.9522, 0.6165], ["O", 0.1752, 0.4246, 0.8038], ["O", 0.1062, 0.5691, 0.4924], ["O", 0.6953, 0.0182, 0.95], ["O", 0.8953, 0.0371, 0.6926], ["O", 0.0015, 0.3093, 0.679], ["O", 0.1125, 0.0798, 0.8641], ["O", 0.49, 0.1883, 0.5724], ["O", 0.2924, 0.7924, 0.8297], ["O", 0.9615, 0.1963, 0.5935], ["O", 0.3799, 0.3748, 0.9742], ["O", 0.5231, 0.2301, 0.6685], ["Hf", 0.4154, 0.7498, 0.8785], ["O", 0.4624, 0.4079, 0.4976], ["Hf", 0.0643, 0.2279, 0.7372], ["O", 0.3982, 0.5719, 0.8635], ["O", 0.0199, 0.741, 0.5646], ["O", 0.3598, 0.1914, 0.8969], ["Hf", 0.1841, 0.6567, 0.6812], ["O", 0.6175, 0.5975, 0.4811], ["Hf", 0.4083, 0.1273, 0.6325], ["Hf", 0.668, 0.9771, 0.8876], ["Hf", 0.677, 0.6536, 0.9131], ["O", 0.0493, 0.5374, 0.6659], ["O", 0.9542, 0.9471, 0.5011], ["O", 0.3048, 0.5005, 0.5687], ["O", 0.7577, 0.8452, 0.793], ["Hf", 0.1658, 0.3844, 0.6443], ["Hf", 0.4394, 0.1795, 0.8415], ["O", 0.5154, 0.6991, 0.6629], ["O", 0.3345, 0.0436, 0.8199], ["Hf", 0.3111, 0.0699, 0.7507], ["O", 0.5305, 0.8931, 0.8526], ["O", 0.3245, 0.7733, 0.6957], ["O", 0.97, 0.9465, 0.6035], ["Hf", 0.581, 0.5941, 0.7155], ["O", 0.2228, 0.5356, 0.9359], ["O", 0.4538, 0.8948, 0.756], ["O", 0.7696, 0.8006, 0.8904], ["Hf", 0.8618, 0.0793, 0.6263], ["O", 0.5871, 0.6785, 0.8507], ["O", 0.7169, 0.1887, 0.6104], ["Hf", 0.1699, 0.9412, 0.8323], ["O", 0.0244, 0.7034, 0.9627], ["O", 0.2597, 0.9591, 0.5834], ["O", 0.2526, 0.5687, 0.7473], ["O", 0.8665, 0.3193, 0.9721], ["Hf", 0.1537, 0.5996, 0.556], ["O", 0.2888, 0.2651, 0.6156], ["Hf", 0.8254, 0.675, 0.755], ["O", 0.3993, 0.3653, 0.8293], ["O", 0.5319, 0.7611, 0.9337], ["Hf", 0.6038, 0.268, 0.7393], ["O", 0.129, 0.0758, 0.7138], ["Hf", 0.7849, 0.191, 0.8197], ["Hf", 0.6469, 0.1115, 0.5511], ["Hf", 0.0828, 0.5786, 0.7879], ["O", 0.2583, 0.2695, 0.5156], ["O", 0.4397, 0.2063, 0.7622], ["O", 0.2134, 0.9184, 0.7632], ["Hf", 0.8856, 0.455, 0.6833], ["O", 0.2908, 0.5159, 0.6564], ["O", 0.128, 0.5899, 0.856], ["Hf", 0.3837, 0.3412, 0.5524], ["O", 0.0648, 0.4397, 0.583], ["O", 0.6086, 0.129, 0.8567], ["O", 0.4981, 0.4377, 0.7507], ["O", 0.6779, 0.5924, 0.7803], ["Hf", 0.5494, 0.5028, 0.8239], ["O", 0.2134, 0.3352, 0.7074], ["Hf", 0.4391, 0.573, 0.6169], ["O", 0.1118, 0.7272, 0.7462], ["Hf", 0.2478, 0.4494, 0.8693], ["O", 0.5927, 0.281, 0.9504], ["O", 0.4092, 0.873, 0.991], ["O", 0.243, 0.0104, 0.9464], ["O", 0.6492, 0.9752, 0.6766], ["O", 0.7644, 0.9863, 0.5743], ["O", 0.9263, 0.2195, 0.7789], ["Hf", 0.755, 0.9573, 0.7267], ["O", 0.0069, 0.9363, 0.7951], ["Hf", 0.4038, 0.8654, 0.5581], ["O", 0.5279, 0.4287, 0.5872], ["O", 0.821, 0.2801, 0.8744], ["Hf", 0.495, 0.8744, 0.6825], ["O", 0.636, 0.6507, 0.9841], ["O", 0.5367, 0.9708, 0.5273], ["O", 0.2157, 0.2133, 0.7757], ["Hf", 0.9102, 0.3468, 0.5663], ["O", 0.8129, 0.4224, 0.6169], ["O", 0.9336, 0.6861, 0.8105], ["Hf", 0.315, 0.377, 0.7621], ["O", 0.5483, 0.4818, 0.6655], ["O", 0.6577, 0.3249, 0.8005], ["Hf", 0.5808, 0.7972, 0.795], ["Hf", 0.135, 0.6938, 0.9125], ["O", 0.8866, 0.8208, 0.7212], ["O", 0.1176, 0.11, 0.4767], ["Hf", 0.637, 0.3458, 0.6338], ["Hf", 0.8816, 0.8577, 0.5489], ["O", 0.1536, 0.3281, 0.8957], ["O", 0.4671, 0.6601, 0.7737], ["O", 0.2151, 0.6966, 0.6126], ["O", 0.6262, 0.113, 0.4797], ["O", 0.2844, 0.7746, 0.9205], ["O", 0.7321, 0.3407, 0.6966], ["O", 0.3753, 0.0325, 0.6884], ["O", 0.2504, 0.7475, 0.5266], ["O", 0.8162, 0.0188, 0.852], ["O", 0.6959, 0.1115, 0.7591], ["O", 0.0664, 0.1791, 0.9661], ["Hf", 0.899, 0.8506, 0.8419], ["Hf", 0.3109, 0.754, 0.762], ["O", 0.3878, 0.8839, 0.4835], ["O", 0.4648, 0.7095, 0.5751], ["O", 0.9287, 0.4073, 0.502], ["O", 0.7618, 0.2473, 0.5256], ["O", 0.061, 0.8303, 0.8729], ["O", 0.7664, 0.758, 0.5177], ["Hf", 0.7427, 0.3545, 0.9246], ["Hf", 0.0475, 0.9107, 0.7263], ["O", 0.6462, 0.4804, 0.8823], ["O", 0.9439, 0.5204, 0.7485], ["O", 0.8745, 0.8743, 0.9842]]}, "structure_after_r2scan_melt": {"lattice_angstrom": [[11.106, 0.0, 0.0], [0.0, 11.106, 0.0], [0.0, 0.0, 29.793]], "sites_fractional": [["Si", 0.0385, 0.0266, 0.4644], ["Ge", 0.2341, 0.25, 0.462], ["Si", 0.0171, 0.5167, 0.4701], ["Ge", 0.2961, 0.7872, 0.4683], ["Si", 0.5145, 0.9984, 0.4757], ["Ge", 0.7275, 0.2279, 0.4585], ["Si", 0.5385, 0.5198, 0.4698], ["Ge", 0.7395, 0.7364, 0.4617], ["Si", 0.1213, 0.3878, 0.4187], ["Ge", 0.3891, 0.1284, 0.4256], ["Si", 0.1345, 0.8799, 0.4208], ["Ge", 0.3915, 0.6285, 0.4246], ["Si", 0.623, 0.3777, 0.4187], ["Ge", 0.8873, 0.123, 0.42], ["Si", 0.6198, 0.8784, 0.4214], ["Ge", 0.889, 0.6264, 0.421], ["Si", 0.0027, 0.2544, 0.3728], ["Ge", 0.2586, 0.0065, 0.3746], ["Si", 0.0073, 0.7528, 0.3736], ["Ge", 0.2523, 0.5075, 0.3739], ["Si", 0.4996, 0.2499, 0.3729], ["Ge", 0.7479, 0.0008, 0.3733], ["Si", 0.5035, 0.7545, 0.373], ["Ge", 0.7551, 0.5049, 0.374], ["Si", 0.1223, 0.125, 0.3262], ["Ge", 0.3778, 0.375, 0.3262], ["Si", 0.1223, 0.625, 0.3262], ["Ge", 0.3778, 0.875, 0.3262], ["Si", 0.6223, 0.125, 0.3262], ["Ge", 0.8778, 0.375, 0.3262], ["Si", 0.6223, 0.625, 0.3262], ["Ge", 0.8778, 0.875, 0.3262], ["Si", 0.0027, 0.0, 0.2796], ["Ge", 0.2472, 0.25, 0.2796], ["Si", 0.0027, 0.5, 0.2796], ["Ge", 0.2472, 0.75, 0.2796], ["Si", 0.5027, 0.0, 0.2796], ["Ge", 0.7472, 0.25, 0.2796], ["Si", 0.5027, 0.5, 0.2796], ["Ge", 0.7472, 0.75, 0.2796], ["Si", 0.1223, 0.375, 0.233], ["Ge", 0.3778, 0.125, 0.233], ["Si", 0.1223, 0.875, 0.233], ["Ge", 0.3778, 0.625, 0.233], ["Si", 0.6223, 0.375, 0.233], ["Ge", 0.8778, 0.125, 0.233], ["Si", 0.6223, 0.875, 0.233], ["Ge", 0.8778, 0.625, 0.233], ["Si", 0.0027, 0.25, 0.1864], ["Ge", 0.2472, 0.0, 0.1864], ["Si", 0.0027, 0.75, 0.1864], ["Ge", 0.2472, 0.5, 0.1864], ["Si", 0.5027, 0.25, 0.1864], ["Ge", 0.7472, 0.0, 0.1864], ["Si", 0.5027, 0.75, 0.1864], ["Ge", 0.7472, 0.5, 0.1864], ["Si", 0.1223, 0.125, 0.1398], ["Ge", 0.3778, 0.375, 0.1398], ["Si", 0.1223, 0.625, 0.1398], ["Ge", 0.3778, 0.875, 0.1398], ["Si", 0.6223, 0.125, 0.1398], ["Ge", 0.8778, 0.375, 0.1398], ["Si", 0.6223, 0.625, 0.1398], ["Ge", 0.8778, 0.875, 0.1398], ["Si", 0.0048, 0.0013, 0.0919], ["Ge", 0.2472, 0.2415, 0.092], ["Si", 0.0058, 0.4937, 0.0923], ["Ge", 0.2418, 0.7488, 0.0916], ["Si", 0.5024, 0.9983, 0.0901], ["Ge", 0.7442, 0.2493, 0.0918], ["Si", 0.501, 0.5028, 0.0902], ["Ge", 0.7515, 0.7464, 0.0947], ["Si", 0.1192, 0.3628, 0.0439], ["Ge", 0.3725, 0.1168, 0.0421], ["Si", 0.1144, 0.8705, 0.0426], ["Ge", 0.3602, 0.6075, 0.0454], ["Si", 0.6158, 0.3714, 0.0436], ["Ge", 0.8785, 0.1256, 0.0439], ["Si", 0.6327, 0.8699, 0.0474], ["Ge", 0.8822, 0.6205, 0.0466], ["Si", 0.987, 0.255, 0.9951], ["Ge", 0.2633, 0.9643, 0.9933], ["Si", 0.9738, 0.7624, 0.9975], ["Ge", 0.2467, 0.476, 0.9944], ["Si", 0.4689, 0.271, 0.9988], ["Ge", 0.772, 0.9738, 0.9982], ["Si", 0.4534, 0.729, 0.9917], ["Ge", 0.7726, 0.4742, 0.0009], ["O", 0.9099, 0.045, 0.7639], ["Hf", 0.1033, 0.0917, 0.8974], ["Hf", 0.7035, 0.1916, 0.6678], ["O", 0.5899, 0.1212, 0.6177], ["O", 0.5035, 0.19, 0.8535], ["O", 0.3222, 0.3751, 0.7184], ["O", 0.2299, 0.5955, 0.6847], ["O", 0.8169, 0.58, 0.7653], ["O", 0.9477, 0.4221, 0.5019], ["O", 0.7177, 0.007, 0.9419], ["O", 0.748, 0.2667, 0.5167], ["O", 0.0564, 0.3738, 0.6832], ["O", 0.1744, 0.9395, 0.8465], ["O", 0.3005, 0.3044, 0.6171], ["O", 0.4263, 0.731, 0.8449], ["O", 0.4111, 0.3786, 0.8027], ["O", 0.3656, 0.3602, 0.9804], ["O", 0.4353, 0.5965, 0.7312], ["Hf", 0.3284, 0.8795, 0.8742], ["O", 0.7989, 0.2474, 0.6148], ["Hf", 0.9113, 0.4489, 0.7203], ["O", 0.0485, 0.8113, 0.6661], ["O", 0.7416, 0.4623, 0.5686], ["O", 0.5382, 0.1996, 0.9596], ["Hf", 0.1054, 0.5101, 0.6391], ["O", 0.6504, 0.6061, 0.4863], ["Hf", 0.4771, 0.3053, 0.7414], ["Hf", 0.5718, 0.101, 0.9066], ["Hf", 0.4599, 0.5867, 0.8872], ["O", 0.5374, 0.2607, 0.6799], ["O", 0.9881, 0.9599, 0.5085], ["O", 0.5659, 0.8864, 0.6203], ["O", 0.3097, 0.0734, 0.6763], ["Hf", 0.8894, 0.7271, 0.6431], ["Hf", 0.0089, 0.1817, 0.781], ["O", 0.5733, 0.6885, 0.6758], ["O", 0.237, 0.2008, 0.8849], ["Hf", 0.1181, 0.7255, 0.7217], ["O", 0.7123, 0.7468, 0.8858], ["O", 0.8537, 0.5263, 0.8501], ["O", 0.0089, 0.6363, 0.6006], ["Hf", 0.3002, 0.0208, 0.7409], ["O", 0.2195, 0.983, 0.936], ["O", 0.7357, 0.3112, 0.8752], ["O", 0.9617, 0.9305, 0.885], ["Hf", 0.6391, 0.1486, 0.5529], ["O", 0.6293, 0.2236, 0.7845], ["O", 0.4612, 0.8743, 0.7207], ["Hf", 0.2717, 0.5017, 0.7581], ["O", 0.583, 0.7656, 0.0134], ["O", 0.7629, 0.4874, 0.6866], ["O", 0.059, 0.0667, 0.6385], ["O", 0.6774, 0.0217, 0.8564], ["Hf", 0.1397, 0.6914, 0.5581], ["O", 0.0846, 0.5516, 0.758], ["Hf", 0.655, 0.5767, 0.7279], ["O", 0.0687, 0.6676, 0.8502], ["O", 0.4806, 0.6532, 0.9466], ["Hf", 0.5613, 0.0628, 0.8005], ["O", 0.335, 0.0126, 0.5951], ["Hf", 0.0262, 0.4965, 0.8206], ["Hf", 0.4151, 0.8641, 0.5657], ["Hf", 0.1462, 0.6039, 0.9139], ["O", 0.2676, 0.3323, 0.5123], ["O", 0.2548, 0.7421, 0.9081], ["O", 0.8663, 0.2536, 0.6979], ["Hf", 0.4032, 0.6391, 0.6588], ["O", 0.1163, 0.8698, 0.5819], ["O", 0.1894, 0.4156, 0.8138], ["Hf", 0.3593, 0.3918, 0.5628], ["O", 0.0023, 0.3913, 0.603], ["O", 0.8391, 0.8259, 0.8195], ["O", 0.615, 0.7061, 0.7789], ["O", 0.4801, 0.4009, 0.887], ["Hf", 0.5979, 0.3576, 0.8331], ["O", 0.2273, 0.5458, 0.5876], ["Hf", 0.6135, 0.579, 0.5693], ["O", 0.7142, 0.0261, 0.6869], ["Hf", 0.3214, 0.3424, 0.8608], ["O", 0.7495, 0.5182, 0.9442], ["O", 0.3752, 0.8513, 0.9858], ["O", 0.0352, 0.1786, 0.9517], ["O", 0.2942, 0.7479, 0.5281], ["O", 0.3964, 0.906, 0.4913], ["O", 0.0094, 0.8113, 0.7654], ["Hf", 0.6102, 0.8742, 0.6835], ["O", 0.9753, 0.1842, 0.5712], ["Hf", 0.9791, 0.2387, 0.6419], ["O", 0.4331, 0.136, 0.7563], ["O", 0.4576, 0.9727, 0.9026], ["Hf", 0.4089, 0.164, 0.6264], ["O", 0.0377, 0.4521, 0.8907], ["O", 0.6137, 0.122, 0.4802], ["O", 0.8683, 0.8775, 0.6075], ["Hf", 0.9661, 0.0043, 0.5718], ["O", 0.4797, 0.2534, 0.5625], ["O", 0.4726, 0.5299, 0.61], ["Hf", 0.4373, 0.7593, 0.7753], ["O", 0.7756, 0.0283, 0.5602], ["O", 0.2632, 0.6995, 0.7697], ["Hf", 0.7408, 0.6554, 0.8284], ["Hf", 0.7838, 0.9041, 0.8885], ["O", 0.548, 0.7469, 0.5524], ["O", 0.1333, 0.1316, 0.4776], ["Hf", 0.8728, 0.3493, 0.5565], ["Hf", 0.7056, 0.8558, 0.5708], ["O", 0.2915, 0.5106, 0.8862], ["O", 0.602, 0.4344, 0.762], ["O", 0.223, 0.8769, 0.709], ["O", 0.5473, 0.9849, 0.5343], ["O", 0.7386, 0.6896, 0.6022], ["O", 0.6606, 0.9453, 0.7668], ["O", 0.9838, 0.599, 0.6836], ["O", 0.7739, 0.7989, 0.5139], ["O", 0.0322, 0.6858, 0.9561], ["O", 0.0126, 0.1597, 0.8445], ["O", 0.8875, 0.3564, 0.9751], ["Hf", 0.0328, 0.8348, 0.8327], ["Hf", 0.8288, 0.8971, 0.7541], ["O", 0.487, 0.4855, 0.52], ["O", 0.3332, 0.779, 0.6229], ["O", 0.0873, 0.6204, 0.5001], ["O", 0.9476, 0.3595, 0.7811], ["O", 0.1639, 0.1168, 0.7607], ["O", 0.3974, 0.9388, 0.8037], ["Hf", 0.8523, 0.4184, 0.9044], ["Hf", 0.1896, 0.9356, 0.6424], ["O", 0.6086, 0.5447, 0.8468], ["O", 0.7841, 0.79, 0.6987], ["O", 0.8721, 0.8551, 0.9758]]}, "structure_after_r2scan": {"lattice_angstrom": [[11.106, 0.0, 0.0], [0.0, 11.106, 0.0], [0.0, 0.0, 29.793]], "sites_fractional": [["Si", 0.0345, 0.0289, 0.4667], ["Ge", 0.2308, 0.2514, 0.4638], ["Si", 0.012, 0.5176, 0.4702], ["Ge", 0.2886, 0.791, 0.4682], ["Si", 0.5087, 0.0023, 0.4751], ["Ge", 0.7245, 0.2275, 0.4577], ["Si", 0.5286, 0.5226, 0.4697], ["Ge", 0.7333, 0.7357, 0.4637], ["Si", 0.1197, 0.3889, 0.4194], ["Ge", 0.3843, 0.1279, 0.425], ["Si", 0.1297, 0.8823, 0.4217], ["Ge", 0.3878, 0.6319, 0.4236], ["Si", 0.6163, 0.3801, 0.419], ["Ge", 0.8855, 0.1224, 0.4195], ["Si", 0.6162, 0.8781, 0.4221], ["Ge", 0.8836, 0.6279, 0.4211], ["Si", 0.0031, 0.2559, 0.373], ["Ge", 0.254, 0.0064, 0.3742], ["Si", 0.0071, 0.7535, 0.3743], ["Ge", 0.2526, 0.5066, 0.3743], ["Si", 0.4992, 0.2499, 0.3734], ["Ge", 0.7476, 0.9982, 0.3741], ["Si", 0.5044, 0.7535, 0.3729], ["Ge", 0.7504, 0.503, 0.3738], ["Si", 0.1223, 0.125, 0.3262], ["Ge", 0.3778, 0.375, 0.3262], ["Si", 0.1223, 0.625, 0.3262], ["Ge", 0.3778, 0.875, 0.3262], ["Si", 0.6223, 0.125, 0.3262], ["Ge", 0.8778, 0.375, 0.3262], ["Si", 0.6223, 0.625, 0.3262], ["Ge", 0.8778, 0.875, 0.3262], ["Si", 0.0027, 0.0, 0.2796], ["Ge", 0.2472, 0.25, 0.2796], ["Si", 0.0027, 0.5, 0.2796], ["Ge", 0.2472, 0.75, 0.2796], ["Si", 0.5027, 0.0, 0.2796], ["Ge", 0.7472, 0.25, 0.2796], ["Si", 0.5027, 0.5, 0.2796], ["Ge", 0.7472, 0.75, 0.2796], ["Si", 0.1223, 0.375, 0.233], ["Ge", 0.3778, 0.125, 0.233], ["Si", 0.1223, 0.875, 0.233], ["Ge", 0.3778, 0.625, 0.233], ["Si", 0.6223, 0.375, 0.233], ["Ge", 0.8778, 0.125, 0.233], ["Si", 0.6223, 0.875, 0.233], ["Ge", 0.8778, 0.625, 0.233], ["Si", 0.0027, 0.25, 0.1864], ["Ge", 0.2472, 0.0, 0.1864], ["Si", 0.0027, 0.75, 0.1864], ["Ge", 0.2472, 0.5, 0.1864], ["Si", 0.5027, 0.25, 0.1864], ["Ge", 0.7472, 0.0, 0.1864], ["Si", 0.5027, 0.75, 0.1864], ["Ge", 0.7472, 0.5, 0.1864], ["Si", 0.1223, 0.125, 0.1398], ["Ge", 0.3778, 0.375, 0.1398], ["Si", 0.1223, 0.625, 0.1398], ["Ge", 0.3778, 0.875, 0.1398], ["Si", 0.6223, 0.125, 0.1398], ["Ge", 0.8778, 0.375, 0.1398], ["Si", 0.6223, 0.625, 0.1398], ["Ge", 0.8778, 0.875, 0.1398], ["Si", 0.004, 0.0001, 0.0917], ["Ge", 0.2456, 0.244, 0.0916], ["Si", 0.0075, 0.4947, 0.0921], ["Ge", 0.2444, 0.7468, 0.0919], ["Si", 0.5025, 0.9996, 0.0909], ["Ge", 0.7463, 0.2465, 0.0912], ["Si", 0.5025, 0.5021, 0.0926], ["Ge", 0.7519, 0.7445, 0.0949], ["Si", 0.1226, 0.3672, 0.0435], ["Ge", 0.3726, 0.1192, 0.0424], ["Si", 0.1148, 0.8684, 0.0437], ["Ge", 0.3623, 0.6082, 0.0463], ["Si", 0.6147, 0.3709, 0.045], ["Ge", 0.8829, 0.125, 0.0431], ["Si", 0.635, 0.8712, 0.0479], ["Ge", 0.8818, 0.621, 0.047], ["Si", 0.9899, 0.2575, 0.995], ["Ge", 0.2609, 0.9658, 0.9949], ["Si", 0.9765, 0.7589, 0.9976], ["Ge", 0.2483, 0.4809, 0.9931], ["Si", 0.4683, 0.2735, 0.9995], ["Ge", 0.7768, 0.9701, 0.0004], ["Si", 0.4526, 0.7324, 0.9928], ["Ge", 0.77, 0.4757, 0.0015], ["O", 0.904, 0.0613, 0.7587], ["Hf", 0.1095, 0.0947, 0.8971], ["Hf", 0.6797, 0.2046, 0.6664], ["O", 0.5763, 0.125, 0.6166], ["O", 0.5088, 0.1798, 0.8588], ["O", 0.3198, 0.3756, 0.724], ["O", 0.2324, 0.5928, 0.6856], ["O", 0.8098, 0.5677, 0.7642], ["O", 0.9416, 0.4247, 0.5022], ["O", 0.7189, 0.9984, 0.9438], ["O", 0.7495, 0.2566, 0.5164], ["O", 0.0549, 0.3651, 0.6833], ["O", 0.1773, 0.9452, 0.8486], ["O", 0.2848, 0.3146, 0.6173], ["O", 0.4311, 0.7254, 0.8459], ["O", 0.4304, 0.3794, 0.8057], ["O", 0.3681, 0.3663, 0.981], ["O", 0.4341, 0.6026, 0.7333], ["Hf", 0.3349, 0.8764, 0.8738], ["O", 0.7813, 0.2468, 0.6123], ["Hf", 0.9072, 0.4532, 0.7183], ["O", 0.0368, 0.8121, 0.6671], ["O", 0.7316, 0.4599, 0.5666], ["O", 0.5403, 0.2024, 0.9604], ["Hf", 0.1044, 0.5016, 0.6392], ["O", 0.6429, 0.6071, 0.4866], ["Hf", 0.4764, 0.3089, 0.7424], ["Hf", 0.5729, 0.0871, 0.9119], ["Hf", 0.473, 0.5847, 0.8881], ["O", 0.5032, 0.2454, 0.6785], ["O", 0.9801, 0.9672, 0.5108], ["O", 0.562, 0.8941, 0.6201], ["O", 0.2952, 0.0795, 0.6757], ["Hf", 0.8765, 0.7089, 0.6457], ["Hf", 0.0137, 0.1812, 0.7824], ["O", 0.5652, 0.699, 0.6753], ["O", 0.2367, 0.2085, 0.8812], ["Hf", 0.1108, 0.7316, 0.7214], ["O", 0.7076, 0.7384, 0.8836], ["O", 0.8572, 0.5249, 0.8506], ["O", 0.0034, 0.6319, 0.6024], ["Hf", 0.3031, 0.0209, 0.7383], ["O", 0.2169, 0.9922, 0.9382], ["O", 0.7461, 0.3052, 0.8817], ["O", 0.9618, 0.9267, 0.8859], ["Hf", 0.6312, 0.1496, 0.5535], ["O", 0.6271, 0.2343, 0.7876], ["O", 0.4557, 0.8822, 0.7221], ["Hf", 0.2692, 0.5177, 0.7556], ["O", 0.5842, 0.7765, 0.0104], ["O", 0.7844, 0.5493, 0.6771], ["O", 0.0445, 0.0653, 0.6388], ["O", 0.6748, 0.0112, 0.8579], ["Hf", 0.1292, 0.6931, 0.5592], ["O", 0.0821, 0.5632, 0.76], ["Hf", 0.6526, 0.5893, 0.7218], ["O", 0.0666, 0.6662, 0.8507], ["O", 0.4792, 0.6584, 0.947], ["Hf", 0.5617, 0.0656, 0.8025], ["O", 0.3234, 0.0155, 0.5951], ["Hf", 0.0274, 0.4939, 0.8203], ["Hf", 0.4068, 0.8705, 0.5657], ["Hf", 0.1487, 0.6071, 0.9132], ["O", 0.2595, 0.3357, 0.5134], ["O", 0.2472, 0.7505, 0.9062], ["O", 0.8418, 0.2857, 0.6929], ["Hf", 0.3986, 0.644, 0.6577], ["O", 0.1042, 0.8706, 0.5828], ["O", 0.1981, 0.4248, 0.8135], ["Hf", 0.3508, 0.3998, 0.5636], ["O", 0.9928, 0.3917, 0.604], ["O", 0.8401, 0.8251, 0.82], ["O", 0.6169, 0.7042, 0.7769], ["O", 0.4806, 0.3971, 0.8913], ["Hf", 0.603, 0.3415, 0.8433], ["O", 0.2207, 0.5489, 0.5867], ["Hf", 0.6074, 0.5821, 0.5676], ["O", 0.7049, 0.0412, 0.6864], ["Hf", 0.32, 0.3529, 0.8596], ["O", 0.7525, 0.5204, 0.9444], ["O", 0.3708, 0.8505, 0.9867], ["O", 0.0348, 0.1875, 0.95], ["O", 0.2817, 0.7573, 0.5288], ["O", 0.3882, 0.9101, 0.4895], ["O", 0.0123, 0.8263, 0.7664], ["Hf", 0.6069, 0.8858, 0.6841], ["O", 0.9631, 0.1836, 0.5722], ["Hf", 0.9655, 0.2387, 0.6411], ["O", 0.4389, 0.131, 0.7566], ["O", 0.4571, 0.9618, 0.9088], ["Hf", 0.3951, 0.1724, 0.6263], ["O", 0.0437, 0.4523, 0.891], ["O", 0.6081, 0.124, 0.4795], ["O", 0.8577, 0.8678, 0.609], ["Hf", 0.9526, 0.0016, 0.5752], ["O", 0.4685, 0.2595, 0.5644], ["O", 0.4679, 0.5347, 0.6101], ["Hf", 0.4384, 0.7628, 0.776], ["O", 0.7664, 0.028, 0.5614], ["O", 0.2616, 0.7117, 0.7712], ["Hf", 0.7397, 0.6496, 0.8253], ["Hf", 0.7838, 0.8948, 0.8886], ["O", 0.5402, 0.7507, 0.5526], ["O", 0.1291, 0.1331, 0.4811], ["Hf", 0.8667, 0.3505, 0.5557], ["Hf", 0.6986, 0.8556, 0.572], ["O", 0.2988, 0.5229, 0.8854], ["O", 0.6122, 0.4207, 0.7273], ["O", 0.2182, 0.8782, 0.7073], ["O", 0.5378, 0.9916, 0.5339], ["O", 0.7277, 0.6865, 0.6021], ["O", 0.6619, 0.951, 0.7673], ["O", 0.9974, 0.5958, 0.6854], ["O", 0.7721, 0.798, 0.5152], ["O", 0.0333, 0.681, 0.957], ["O", 0.0071, 0.1546, 0.8453], ["O", 0.8895, 0.3604, 0.9768], ["Hf", 0.0381, 0.8359, 0.8344], ["Hf", 0.8302, 0.9042, 0.7554], ["O", 0.4778, 0.49, 0.52], ["O", 0.3259, 0.7801, 0.6228], ["O", 0.0805, 0.621, 0.5004], ["O", 0.9592, 0.3588, 0.7789], ["O", 0.1688, 0.1141, 0.7636], ["O", 0.4079, 0.9359, 0.8073], ["Hf", 0.8599, 0.4211, 0.907], ["Hf", 0.1795, 0.9376, 0.6424], ["O", 0.6113, 0.5306, 0.8439], ["O", 0.7765, 0.8012, 0.7008], ["O", 0.875, 0.8527, 0.9769]]}, "definitions": "The barrier for holes is the channel's valence edge less the insulator's, and that for electrons is the insulator's conduction edge less the channel's. By our own rule, the glass's valence edge passes over one filled level for every 20 anions, which in oxides usually puts it 0.2 to 0.7 eV under the highest, and with nitrogen can put it further. Its conduction edge passes over up to as many empty levels that are spread over fewer than ten atoms.", "run_times": ["r²SCAN and HSE06 on the channel's crystal in our DFT code (8 atoms): 40 s on 16 vCPUs (AMD EPYC).", "melt, quench and vibrations of the glass with PET-MAD, 6 runs (99 atoms): 858 to 1,550 s each on 4 vCPUs (AMD EPYC, Intel Xeon).", "r²SCAN relaxation of the glass in our DFT code, 6 runs (99 atoms): 121 to 575 s each on 16 vCPUs (AMD EPYC, Intel Xeon).", "levels of the glass in our DFT code, once with HSE06 and twice with dielectric-dependent PBE0, 6 runs (99 atoms): 457 to 883 s each on 16 vCPUs (AMD EPYC, Intel Xeon).", "melt and quench of the insulator on the channel with PET-MAD, 4 runs (218 atoms): 812 to 1,100 s each on 16 vCPUs (AMD EPYC).", "r²SCAN dynamics of the stack in our DFT code, 156 runs (218 atoms): 630 to 4,223 s each on 16 vCPUs (AMD EPYC, Intel Xeon).", "r²SCAN relaxation of the stack in our DFT code, 8 runs (218 atoms): 183 to 435 s each on 16 vCPUs (AMD EPYC, Intel Xeon)."]}